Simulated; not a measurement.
{"formula": "GaAl3P4", "space_group": "P-43m", "property": "a dopant's or impurity's charge states, levels and formation energy", "of": {"defect": "interstitial As"}, "series": ["Guests between the atoms in GaAl3P4 (P-43m)", "As between the atoms in different crystals"], "results": {"r²SCAN": {"method": {"name": "r²SCAN supercell at one k-point, searched from several starting structures in PBEsol, with more supplied afterwards, corrected for its size, and set against HSE06's band edges, with the energies of the states that are stable or nearly so from a larger supercell of 96 atoms", "program": "VASP 6.6.1 for the supercells and the alignment of the band edges, and our DFT code for the host's permittivities, gap in HSE06 and competing phases, with our own scripts for the search, the relaxations and the size correction", "known_error": "As it's run here, against 10 measured levels of interstitials (all in Si or Ge), this method was 0.08 eV off on average, or 7% of the gap (18% at worst), where guessing mid-gap is 27% off. Any that it didn't find in the gap (2) count as at its edge. That passed our mark. The tests of the method as it's run here weren't blind: the calculation, and our rules for which values count, were refined after results on those cases had been seen, though nothing was fitted to them. Formation energies were checked only for 8 interstitial 3d metals in Si, and were 0.43 eV (16%) from measured ones on average, and mostly too low.", "formation_energies": "They are VASP's, all raised by 0.02 eV, which is our DFT code's difference from it on single points at a charge of +1, each with its own elements. That is because VASP's PAW files here are lighter."}, "values": {"host_band_gap_in_HSE06_eV": 2.31, "stable_charges": [4, 1, -1], "further_charges_may_be_stable": true, "transition_levels": [{"charges": "+4/+1", "above_valence_band_eV": 0.06, "below_conduction_band_eV": 2.24}, {"charges": "+1/-1", "above_valence_band_eV": 1.43, "below_conduction_band_eV": 0.88}], "formation_energy_with_fermi_level_at_valence_band_top_eV": {"+5": 2.62, "+4": 2.27, "+3": 2.41, "+2": 2.49, "+1": 2.45, "0": 4.01, "-1": 5.31}, "formation_energy_with_fermi_level_in_mid_gap_eV": 3.61, "growth_for_these_energies": {"favours_the_defect": "most", "chemical_potentials_from_elements_at_0_K_eV": {"As": 0.0}, "in_equilibrium_with": ["elemental As"]}, "unpaired_electrons": {"+4": 1, "+1": 0, "-1": 0}, "capture_of_a_carrier": {"charge_before": -1, "captures": "hole", "zero_phonon_line_eV": 1.31, "relaxation_energy_eV": 0.23, "mean_phonon_energy_meV": null, "huang_rhys_factor": null, "classical_barrier_to_nonradiative_capture_eV": null, "emission_peak_if_radiative_eV": 1.07, "emission_width_at_300_K_eV": null}}, "bader_charges": {"method": "Bader's partition of r²SCAN's density in our DFT code, on VASP's structures and spins, in units of e. They are usually much smaller than formal charges.", "by_the_cell's_charge": {"+4": {"guest": 0.36, "nearest_neighbours": [{"element": "P", "count": 4, "mean_charge": -1.36, "in_the_perfect_crystal": -1.89}]}, "+1": {"guest": -1.72, "nearest_neighbours": [{"element": "Ga", "count": 1, "mean_charge": 0.91, "in_the_perfect_crystal": 0.93}, {"element": "Al", "count": 3, "mean_charge": 2.2, "in_the_perfect_crystal": 2.21}]}, "−1": {"guest": -1.77, "nearest_neighbours": [{"element": "Ga", "count": 1, "mean_charge": 0.83, "in_the_perfect_crystal": 0.93}, {"element": "Al", "count": 3, "mean_charge": 2.19, "in_the_perfect_crystal": 2.21}]}}}, "second_code": {"method": "Our DFT code repeated the stable states in r²SCAN as single points on VASP's structures and spins, with its own PAW files and its own energies of the elements. It then searched each for a lower electronic state, with the spin free and the atoms held. The structures, the band edges, any change in a larger supercell and any hydrogen-like estimate are taken from the first calculation, so those aren't checked.", "levels_above_valence_band": {"(+4/+1)": {"VASP_eV": 0.06, "dft_eV": 0.07, "difference_as_percent_of_the_gap": 0.3}, "(+1/−1)": {"VASP_eV": 1.43, "dft_eV": 1.43, "difference_as_percent_of_the_gap": -0.1}}, "formation_energy_from_the_elements_in_mid_gap": {"VASP_eV": 3.59, "dft_eV": 3.61, "difference_as_percent": 0.4}, "search_by_charge": {"+4": "It found no state more than 0.05 eV lower.", "+1": "It found no state more than 0.05 eV lower.", "−1": "It found no state more than 0.05 eV lower."}}}, "HSE06": {"method": {"name": "HSE06 supercell at one k-point, with the atoms relaxed from where r²SCAN left them after a search in PBEsol, and from the structures that were supplied afterwards, and corrected for its size, with r²SCAN's changes of energy in a larger supercell of 96 atoms", "program": "Our DFT code, after the semilocal runs in VASP 6.6.1, with our own scripts for the search, the relaxations and the size correction", "known_error": "As it's run here, against 9 measured levels of interstitials (all in Si or Ge), this method was 0.13 eV off on average, or 12% of the gap (28% at worst), where guessing mid-gap is 26% off. Any that it didn't find in the gap (2) count as at its edge. That missed our pass mark, since it lacked over a fifth of the levels. It gave no value for 1 more. The tests of the method as it's run here weren't blind: the calculation, and our rules for which values count, were refined after results on those cases had been seen, though nothing was fitted to them."}, "values": {"host_band_gap_eV": 2.31, "stable_charges": [4, 1, -1], "further_charges_may_be_stable": true, "transition_levels": [{"charges": "+4/+1", "above_valence_band_eV": 0.02, "below_conduction_band_eV": 2.29}, {"charges": "+1/-1", "above_valence_band_eV": 1.43, "below_conduction_band_eV": 0.87}]}}, "DD-RSH-CAM": {"method": {"name": "DD-RSH-CAM supercell at one k-point, with the atoms relaxed from where r²SCAN left them after a search in PBEsol, and from the structures that were supplied afterwards, and corrected for its size, with r²SCAN's changes of energy in a larger supercell of 96 atoms", "program": "Our DFT code, after the semilocal runs in VASP 6.6.1, with our own scripts for the search, the relaxations and the size correction", "known_error": "As it's run here, against 9 measured levels of interstitials (all in Si or Ge), this method was 0.23 eV off on average, or 20% of the gap (54% at worst), and mostly too high, where guessing mid-gap is 26% off. Any that it didn't find in the gap (2) count as at its edge. That missed our pass mark, since it lacked over a fifth of the levels. It gave no value for 1 more. The tests of the method as it's run here weren't blind: the calculation, and our rules for which values count, were refined after results on those cases had been seen, though nothing was fitted to them."}, "values": {"host_band_gap_eV": 2.46, "stable_charges": [4, 1, -1], "further_charges_may_be_stable": true, "transition_levels": [{"charges": "+4/+1", "above_valence_band_eV": 0.16, "below_conduction_band_eV": 2.3}, {"charges": "+1/-1", "above_valence_band_eV": 1.53, "below_conduction_band_eV": 0.93}]}}}, "agreement": "The functionals r²SCAN, HSE06 and DD-RSH-CAM agree that this defect can turn positive (a donor level) or negative (an acceptor level), and that it is stable at a charge of +4, +1 and −1. A level counts here however deep it is, and needn't dope the crystal. Further charges may be stable in each. Of the levels that can be compared, (+4/+1) differs most: r²SCAN, HSE06 and DD-RSH-CAM put it 3%, 1% and 7% of the way up their gaps, and differ by 6% of the gap. These results aren't independent: they share the structures that were supplied, the hybrids otherwise start from r²SCAN's structures and spins, or from each other's, and try no other charge, and r²SCAN takes HSE06's band edges.", "formation_energy_from_the_elements_in_mid_gap": {"about": "The guest comes from its element at 0 K, and any atom that it replaces returns to its own, so no compound limits their chemical potentials. The Fermi level is in the middle of HSE06's gap, and each method has its own lowest charge there. The elements have r²SCAN's structures and magnetic orders in each method, but for weak moments and moves worth under 0.05 eV, and any change that r²SCAN found in a larger supercell is added in each. Unless it's noted otherwise, the r²SCAN and rev-vdW-DF2 values are VASP's, shifted by our DFT code's difference from it on single points in r²SCAN. The HSE06 value comes from the same code and supercells as its levels, with no dispersion forces. The rev-vdW-DF2 value comes from single points in VASP on r²SCAN's structures and spins, at each charge within 0.5 eV of the lowest in r²SCAN. HSE06's and rev-vdW-DF2's formation energies haven't been checked against measurements.", "r²SCAN": {"program": "VASP, shifted towards our DFT code", "charge": 1, "energy_eV": 3.61}, "HSE06": {"program": "our DFT code", "charge": 1, "energy_eV": 3.54, "by_charge_with_fermi_level_at_valence_band_top_eV": {"+4": 2.33, "+1": 2.38, "−1": 5.25}}, "rev-vdW-DF2": {"program": "VASP, shifted towards our DFT code", "charge": 1, "energy_eV": 3.47}, "agreement": {"on_the_sign": "they agree", "spread_eV": 0.14, "spread_as_percent_of_the_mean_size": 4}}, "explaining_quantities": {"about": "These are for the first supercell, and the charges that came out stable, except those whose energy is only an estimate. Each functional relaxes from the last one's structure, and stops once it's predicted to gain under 8 meV more (16 in r²SCAN, after its first step), so distances may be a few hundredths of an Å off its own minimum, or still the last one's. One k-point can split bonds that should be equal, by as much as 6% for a soft centre in a narrow gap, and so a splitting of that size doesn't show a real distortion. A guest's move off its site may be false too. Orbitals are Kohn–Sham ones at the supercell's one k-point, which misses the band edges, and count from that functional's own valence-band top with no correction for the cell's charge, so they aren't transition levels. The nearest atoms needn't all be bonded.", "host_band_edges_on_r²SCAN's_structure_with_the_mean_potentials_aligned": {"r²SCAN": {"valence_band_top_eV": 0.0, "conduction_band_bottom_eV": 1.94}, "HSE06": {"valence_band_top_eV": -0.29, "conduction_band_bottom_eV": 2.02}}, "host_static_permittivity_in_r²SCAN_principal_values": [10.0, 10.0, 10.0], "r²SCAN": {"moments_and_shares": "within VASP's atomic spheres", "by_charge": {"+4": {"nearest_atoms_Å": {"P": [2.37, 2.39, 2.5, 2.5]}, "largest_move_of_a_host_atom_Å": 2.82, "the_cell's_moment_μB": 1, "moment_on_the_guest_μB": 0.09, "highest_filled_orbital": {"eV": 0.45, "percent_on_the_guest": 22}, "lowest_empty_orbital": {"eV": 0.85, "percent_on_the_guest": 21}}, "+1": {"nearest_atoms_Å": {"Al": [2.42, 2.44, 2.44], "Ga": [2.43]}, "largest_move_of_a_host_atom_Å": 3.2, "the_cell's_moment_μB": 0, "highest_filled_orbital": {"eV": -0.02, "percent_on_the_guest": 2}, "lowest_empty_orbital": {"eV": 1.96, "percent_on_the_guest": 0}}, "-1": {"nearest_atoms_Å": {"Ga": [2.41], "Al": [2.41, 2.43, 2.44]}, "largest_move_of_a_host_atom_Å": 3.73, "the_cell's_moment_μB": 0, "highest_filled_orbital": {"eV": 0.69, "percent_on_the_guest": 2}, "lowest_empty_orbital": {"eV": 2.29, "percent_on_the_guest": 2}}}}, "HSE06": {"moments_and_shares": "Hirshfeld's and Voronoi's, in our DFT code", "by_charge": {"+4": {"nearest_atoms_Å": {"P": [2.36, 2.38, 2.48, 2.48]}, "largest_move_of_a_host_atom_Å": 2.82, "the_cell's_moment_μB": 1, "moment_on_the_guest_μB": 0.1, "highest_filled_orbital": {"eV": 0.63, "percent_on_the_guest": 12}, "lowest_empty_orbital": {"eV": 1.3, "percent_on_the_guest": 11}}, "+1": {"nearest_atoms_Å": {"Al": [2.43, 2.44, 2.44], "Ga": [2.44]}, "largest_move_of_a_host_atom_Å": 3.19, "the_cell's_moment_μB": 0, "highest_filled_orbital": {"eV": -0.04, "percent_on_the_guest": 2}, "lowest_empty_orbital": {"eV": 2.36, "percent_on_the_guest": 1}}, "-1": {"nearest_atoms_Å": {"Ga": [2.41], "Al": [2.42, 2.43, 2.44]}, "largest_move_of_a_host_atom_Å": 3.74, "the_cell's_moment_μB": 0, "highest_filled_orbital": {"eV": 0.68, "percent_on_the_guest": 1}, "lowest_empty_orbital": {"eV": 2.67, "percent_on_the_guest": 2}}}}, "DD-RSH-CAM": {"moments_and_shares": "Hirshfeld's and Voronoi's, in our DFT code", "by_charge": {"+4": {"nearest_atoms_Å": {"P": [2.36, 2.38, 2.48, 2.48]}, "largest_move_of_a_host_atom_Å": 2.82, "the_cell's_moment_μB": 1, "moment_on_the_guest_μB": 0.11, "highest_filled_orbital": {"eV": 0.65, "percent_on_the_guest": 12}, "lowest_empty_orbital": {"eV": 1.52, "percent_on_the_guest": 11}}, "+1": {"nearest_atoms_Å": {"Al": [2.43, 2.44, 2.44], "Ga": [2.44]}, "largest_move_of_a_host_atom_Å": 3.18, "the_cell's_moment_μB": 0, "highest_filled_orbital": {"eV": -0.01, "percent_on_the_guest": 2}, "lowest_empty_orbital": {"eV": 2.54, "percent_on_the_guest": 1}}, "-1": {"nearest_atoms_Å": {"Ga": [2.42], "Al": [2.42, 2.43, 2.44]}, "largest_move_of_a_host_atom_Å": 3.76, "the_cell's_moment_μB": 0, "highest_filled_orbital": {"eV": 0.69, "percent_on_the_guest": 1}, "lowest_empty_orbital": {"eV": 2.85, "percent_on_the_guest": 2}}}}}, "structure": {"host": {"relaxed_in": "r²SCAN", "relaxed_by": "our DFT code", "cell": {"a": 5.473}, "sites": [["Ga", "1a", 0, 0, 0], ["Al", "3c", 0, 0.5, 0.5], ["P", "4e", 0.2502, 0.2502, 0.2502]], "starting_structure": "an ordered model of a disordered alloy, made by putting other elements into a structure from the Materials Project or the Crystallography Open Database and relaxing it with the learned potential PET-OMat"}, "defect_in_r²SCAN": {"supercell_vectors_Å": [[-5.473, -5.473, 5.473], [-5.473, 5.473, 5.473], [-5.473, 0.0, -10.945]], "the_16_nearest_atoms_from_the_guest_by_charge_Å": {"+4": [["P", 1.3, 1.41, 1.4], ["P", 1.3, -1.42, -1.41], ["P", -1.58, -1.38, 1.35], ["P", -1.58, 1.36, -1.37], ["Al", -2.99, -0.01, -0.02], ["Ga", -0.28, -2.67, -2.67], ["Al", 2.62, -0.06, 2.75], ["Al", 2.63, 2.75, -0.04], ["Al", 2.63, 0.03, -2.76], ["Al", 2.63, -2.77, 0.05], ["Ga", -0.16, 2.74, 2.75], ["Ga", -0.05, -2.82, 2.8], ["Ga", -0.09, 2.8, -2.82], ["Al", -2.92, 0.03, 2.87], ["Al", -2.93, 2.88, 0.02], ["Al", -2.94, -2.88, -0.05]], "+1": [["Al", 1.41, 1.4, -1.39], ["Ga", -1.44, 1.33, 1.44], ["Al", 1.45, -1.33, 1.44], ["Al", -1.44, -1.33, -1.45], ["P", -0.86, -3.06, 0.85], ["P", 2.6, -0.3, -2.59], ["P", -0.03, -2.55, 2.83], ["P", -2.84, -2.54, 0.02], ["P", -0.01, 2.61, -2.82], ["P", -2.81, 2.63, 0.03], ["P", 2.85, 2.6, 0.03], ["P", -0.03, 2.63, 2.81], ["P", 2.67, -2.85, 0.12], ["P", -0.15, -2.86, -2.7], ["P", -2.79, 0.0, -2.79], ["P", 2.79, 0.0, 2.81]], "-1": [["Ga", -1.65, 1.23, 1.25], ["Al", -1.44, -1.37, -1.37], ["Al", 1.39, -1.36, 1.46], ["Al", 1.36, 1.55, -1.3], ["P", 2.67, 0.17, -2.64], ["P", 2.75, -2.65, 0.0], ["P", -0.03, -2.65, -2.76], ["P", -0.81, 3.15, 2.05], ["P", -2.8, -2.66, 0.05], ["P", -2.79, 0.05, -2.68], ["P", -0.04, -2.67, 2.81], ["P", -0.05, 2.86, -2.62], ["P", 2.68, 2.85, 0.14], ["P", 2.77, 0.02, 2.8], ["P", -2.85, 0.0, 2.82], ["P", -2.9, 2.78, -0.06]]}}}, "notes": {"on all the methods": ["Charges from +5 to −3 were calculated, in a supercell of 48 atoms whose images lie 9.5 Å apart. There, at one mean-value k-point, away from Γ, VASP relaxed 269 defect structures with PBEsol, and then, with r²SCAN, the best at each charge that the defect held. A relaxation stops, often at its first step in the second functional, once it is predicted to gain under 4 meV more in the first or 8 meV in the second (16 after its first step), and that gain is counted. One that runs out of steps may have up to 50 meV left. The size correction (after Kumagai and Oba) uses a static permittivity of 10.0. Of the structures in PBEsol, 168 began from random places, at charges of +5, +4, +3, +2, +1, 0 and −1, and 23 of these came to no usable end. An earlier best structure at each such charge was also relaxed further in PBEsol, towards a tolerance of 0.2 meV. Where PBEsol left other forms near the best there, the lowest few were relaxed in r²SCAN too. Last, twelve in PBEsol began from the best structure of a nearby charge. That stage, with its finds carried to nearby charges, lowered the first supercell's own state by 0.11 eV at +3, 0.06 eV at +2 and 0.07 eV at +1. Since the first supercell's size can decide between close structures, three more of them, at charges of +3, 0 and −1, were relaxed in r²SCAN in a larger one too. For the charge 0 such a structure lies 0.14 eV (6% of HSE06's gap) below the earlier choice there, and about level with it in the first supercell. It takes that one's place in both cells. Unless it was supplied later, a structure that was replaced didn't go on to the hybrids, in which it could be the lower. After all that, three more structures were supplied, since other runs of ours suggested a lower state or a further stable charge. At +1, 0 and −1 there were three that we had reached by relaxations, at this charge or others, from a starting structure with the guest in a host atom's place and that atom beside it. Each was relaxed in r²SCAN in the first supercell and, if it was sound there, in the larger one, which decides. That lowered r²SCAN's own state by 0.13 eV at +1, 0.16 eV at 0 and 0.35 eV at −1. Each form that we had reached so was also tried in PBEsol at any nearby charge where it seemed promising, and only the best were supplied.", "That near the valence-band top, and at so high a charge, (+4/+1) may not lie in the gap at all, given the error of the correction for the cell's size.", "But for what was supplied, only its likeliest places and some random ones were calculated, so a lower one may have been missed.", "A guest that takes a host atom's site, and leaves that atom between the others, can count as this defect too, but the search often misses such forms. The values aren't compared with those of the two as separate defects, which may cost less.", "At a charge of +4 it has in effect taken one Al's site in the first supercell, so the atom without a site is the host's.", "At a charge of +1 and −1 it has in effect taken one P's site in the first supercell, so the atom without a site is the host's.", "Only the nearest neighbours are listed, so longer bonds may be left out.", "Every value leaves out spin–orbit coupling, which in r²SCAN narrows the host's gap by 0.02 eV (1%).", "The host was relaxed with its symmetry kept. On a coarser k-mesh that both codes took, VASP's gap with the supercell's PAW files differs from our DFT code's in HSE06 by +0.003 eV (+0.1%), and in DD-RSH-CAM by +0.009 eV (+0.4%).", "DD-RSH-CAM's share of exact exchange comes from the electronic permittivity in r²SCAN, and wasn't made self-consistent. Fitted to the screening in the random-phase approximation on r²SCAN's bands, its inverse range is 1.24 Å⁻¹.", "The search can still miss a lower structure. In 91 settled defects of a random sample, twelve further random starting structures at each charge that they held lowered the least energy at some Fermi level by over 0.1 eV in 11, in r²SCAN's first supercell. The median of those falls was 0.4 eV (17% of the gap), and the largest 1.9 eV. Counting unstable charges too, 27 of 424 states fell by over 0.1 eV. This record's search had one more round than was tested there, and how often that still misses a structure wasn't measured.", "At a charge of +3, +2 and +1, the search's last stage replaced its earlier state, for a gain of under 0.5 eV. That earlier state could still be the lower in a larger supercell or a hybrid.", "To scale any error here, 0.1 eV is 4.3% of this crystal's gap in HSE06. The tests and other runs of ours that the methods' notes cite mostly used earlier builds of the programs."], "on r²SCAN": ["Aligned by the mean electrostatic potential, HSE06's valence-band top lies 0.29 eV below r²SCAN's, and its conduction-band bottom 0.08 eV above r²SCAN's, whose gap is 1.94 eV with the supercell's settings. Unless it is said below, a deep level stays put while those edges move, so its depth changes by that edge's shift.", "With r²SCAN, VASP also relaxed the states that are stable or nearly so in a larger supercell, of 96 atoms whose images lie 13.4 Å apart, and corrected them likewise. That changed their energies by −0.07 eV at +4, +0.22 eV at +3, −0.11 eV at +2, +0.13 eV at +1, +0.16 eV at 0 and +0.21 eV at −1. The results include those changes, while the structures and the relaxation that follows a capture are the first cell's. Any other charge takes the change of the nearest one that was repeated, or of that one's earlier structure where the larger cell chose another. Counting from the valence-band top, and with the structures that the larger cell chose, the first cell alone gave (+3/+1) at 0.07 eV; (+1/−1) at 1.39 eV. A still larger cell might move the formation energy by up to as much again, either way.", "The level (+4/+1) takes more than one electron at once, but there the charge +3 lies 0.08 eV higher and +2 lies 0.10 eV higher, so near that a negative U isn't shown. The level (+1/−1) takes more than one electron at once (negative U), and there the charge 0 lies 0.12 eV higher.", "At a charge of −1, it has 1 Ga at 2.41 Å and 3 Al at 2.43 Å, and one P atom has moved 3.7 Å away from it, and two P have formed a bond of 2.17 Å. At a charge of +1, it has 3 Al at 2.43 Å and 1 Ga at 2.43 Å, and one P atom has moved 3.2 Å away from it, and two P have formed a bond of 2.20 Å. At a charge of +4, with one unpaired electron and 77% of the atoms' spin on one As, four P and one Al, it has 4 P at 2.37 to 2.50 Å, and one Al atom has moved 2.8 Å away from it.", "At a charge of +3 it or the atoms near it can rearrange, but the best such structure that was found misses being stable by 0.08 eV where it comes nearest: it has 4 P at 2.37 to 2.89 Å, and one Al atom has moved 2.7 Å away from it.", "At a charge of −1 the defect can capture a hole from the valence-band top, which frees 1.31 eV. The atoms then rearrange, by 20.5 amu^½ Å in mass-weighted distance, and give 0.23 eV to phonons, so the emission peaks at 1.07 eV. Of that relaxation, 0.03 eV is the correction for the cell's size, mostly for the ions' polarisation beyond it. The motion and its forces are only those within the cell. An atom moves by 1.5 Å or more, even to the nearest copy of the final structure. Any error in HSE06's gap passes into these energies. So this capture's relaxation may include a step from one well to another, which one pair of parabolas doesn't describe, and no phonon energy, Huang–Rhys factor, barrier or width is given. The two charges' structures weren't found in matching places and orientations, and copies that are alike in the crystal can differ in energy in this supercell at its one k-point. So the final state was relaxed again from its copy nearest the initial structure, and ended 0.06 eV higher. The relaxation above is to the state as first found, and is unsure by at least that difference, which is 25% of it. This capture is at the level (0/−1), 1.31 eV above the valence-band top and 1.00 eV below the conduction-band bottom. That isn't among the levels above, since the state at a charge of 0 misses being stable by 0.12 eV where it comes nearest. In that state, with one unpaired electron and 64% of the atoms' spin on two P, it has 1 Ga at 2.43 Å and 3 Al at 2.44 Å, and one P atom has moved 3.2 Å away from it, and two P have formed a bond of 2.10 Å. In our tests of an earlier version of this method in GaN, emission peaks were 0.15 to 0.9 eV too low, or 4 to 26% of its gap.", "With the Fermi level at the valence-band top, the formation energy is 10.01 eV at a charge of −2 and 12.61 eV at −3. By these runs those charges are never stable, and in a larger cell the defect may not keep them.", "At a charge of +5, where it isn't stable, the last carriers may be the band's own, which only so small a cell holds near the defect. The size correction reaches 4.9 eV in the first supercell, so the energy at a charge of +5, +4 and +3 is less sure. The level (+4/+1) lies inside r²SCAN's own valence band, and would leave the gap if it moved with that edge to HSE06's.", "The chemical potentials rest on energies at 0 K in r²SCAN, by our DFT code, of the elements, the host and any competing phases, each relaxed within its symmetry and searched for lower magnetic states in small cells. Those phases were picked from lists of known and predicted crystals by earlier calculations and learned potentials' estimates, so one may have been missed. Unmeasured cells that seem to be only the host with a little of the guest weren't counted."], "on HSE06": ["Our DFT code then relaxed the perfect cell and 14 of the defect's structures in HSE06, on the same lattice. The perfect cell's atoms hardly moved. The valence-band top and the gap of 2.31 eV are HSE06's by our DFT code for the crystal's own cell, whose atoms were relaxed likewise, but on a k-mesh and with its symmetry kept. That hardly changed the gap.", "At each structure's end our DFT code searched for a lower electronic state, with the net spin free. The atoms were held in that search, so it can miss a state that is lower only once they have moved. For the states that count it found none more than 0.03 eV lower.", "Last, this hybrid relaxed the defect straight from each supplied structure. At +1, 0 and −1 that gave the state that counts, whose gain on relaxing is from there.", "With r²SCAN, VASP also relaxed the states that are stable or nearly so in a larger supercell, of 96 atoms whose images lie 13.4 Å apart, and corrected them likewise. That changed their energies by −0.07 eV at +4, +0.22 eV at +3, −0.11 eV at +2, +0.13 eV at +1, +0.16 eV at 0 and +0.21 eV at −1. HSE06 wasn't run in that cell, and its energies at those charges are given the same changes. Any other charge takes the change of the nearest one that was repeated, or of that one's earlier structure where the larger cell chose another.", "As the Fermi level rises through the gap, the defect's charge goes from +4 to +1, then −1. (+4/+1) lies 0.02 eV above the valence-band top and 2.29 eV below the conduction-band bottom. It takes more than one electron at once (negative U), and there the charge +3 lies 0.05 eV higher and +2 lies 0.13 eV higher. (+1/−1) lies 1.43 eV above the valence-band top and 0.87 eV below the conduction-band bottom. It takes more than one electron at once (negative U), and there the charge 0 lies 0.20 eV higher.", "Counting from the valence-band top, the study from r²SCAN's energies, in the same gap, has (+4/+1) at 0.06 eV; (+1/−1) at 1.43 eV.", "At a charge of −1, it has 1 Ga at 2.41 Å and 3 Al at 2.43 Å, and one P atom has moved 3.7 Å away from it, and two P have formed a bond of 2.18 Å. At a charge of +1, it has 3 Al at 2.43 Å and 1 Ga at 2.44 Å, and one P atom has moved 3.2 Å away from it, and two P have formed a bond of 2.20 Å. At a charge of +4, with one unpaired electron and 63% of the atoms' spin on four P, one As and one Al, it has 4 P at 2.36 to 2.48 Å, and one Al atom has moved 2.8 Å away from it.", "At a charge of +3 it can rearrange, but the best such structure that was found misses being stable by 0.05 eV where it comes nearest: it has 3 P at 2.34 to 2.50 Å, and one Al atom has moved 2.7 Å away from it.", "The defect's own relaxation in HSE06 gained 0.01 eV at +5, 0.01 eV at +4, 0.03 eV at +3, 0.01 eV at +2, 0.01 eV at +1, 0.01 eV at 0, 0.01 eV at −1, 0.01 eV at −2 and 0.01 eV at −3.", "The following capture's numbers are only for information, and aren't settled, since one of its two states isn't counted as stable. At a charge of −1 the defect can capture a hole from the valence-band top, which frees 1.24 eV. The atoms then rearrange, by 20.5 amu^½ Å in mass-weighted distance, and give 0.26 eV to phonons, so the emission peaks at 0.98 eV. Of that relaxation, 0.03 eV is the correction for the cell's size, mostly for the ions' polarisation beyond it. The motion and its forces are only those within the cell. An atom moves by 1.5 Å or more, even to the nearest copy of the final structure. Any error in HSE06's gap passes into these energies. So this capture's relaxation may include a step from one well to another, which one pair of parabolas doesn't describe, and no phonon energy, Huang–Rhys factor, barrier or width is given. The two charges' structures weren't found in matching places and orientations, and copies that are alike in the crystal can differ in energy in this supercell at its one k-point. So the final state was relaxed again from its copy nearest the initial structure, and ended 0.05 eV higher. The relaxation above is to the state as first found, and is unsure by at least that difference, which is 21% of it. This capture is at the level (0/−1), 1.24 eV above the valence-band top and 1.07 eV below the conduction-band bottom. That isn't among the levels above, since the state at a charge of 0 misses being stable by 0.20 eV where it comes nearest. In that state, with one unpaired electron and 54% of the atoms' spin on two P, it has 1 Ga at 2.43 Å and 3 Al at 2.44 Å, and one P atom has moved 3.2 Å away from it, and two P have formed a bond of 2.11 Å."], "on DD-RSH-CAM": ["Our DFT code then relaxed the perfect cell and 14 of the defect's structures in DD-RSH-CAM, on the same lattice. The perfect cell's atoms moved by up to 0.01 Å, which gained 0.01 eV, and the defect's structures were given the same moves beforehand. The valence-band top and the gap of 2.46 eV are DD-RSH-CAM's by our DFT code for the crystal's own cell, whose atoms were relaxed likewise, but on a k-mesh and with its symmetry kept. That widened the gap by 0.01 eV. DD-RSH-CAM's share of exact exchange falls from 100% at short range to 13% at long range, which is the inverse of the crystal's electronic permittivity, and is half way between at 0.4 Å.", "At each structure's end our DFT code searched for a lower electronic state, with the net spin free. The atoms were held in that search, so it can miss a state that is lower only once they have moved. For the states that count it found none more than 0.03 eV lower.", "Last, this hybrid relaxed the defect straight from each supplied structure. At +1, 0 and −1 that gave the state that counts, whose gain on relaxing is from there.", "With r²SCAN, VASP also relaxed the states that are stable or nearly so in a larger supercell, of 96 atoms whose images lie 13.4 Å apart, and corrected them likewise. That changed their energies by −0.07 eV at +4, +0.22 eV at +3, −0.11 eV at +2, +0.13 eV at +1, +0.16 eV at 0 and +0.21 eV at −1. DD-RSH-CAM wasn't run in that cell, and its energies at those charges are given the same changes. Any other charge takes the change of the nearest one that was repeated, or of that one's earlier structure where the larger cell chose another.", "As the Fermi level rises through the gap, the defect's charge goes from +4 to +1, then −1. (+4/+1) lies 0.16 eV above the valence-band top and 2.30 eV below the conduction-band bottom. It takes more than one electron at once (negative U), and there the charge +3 lies 0.05 eV higher and +2 lies 0.14 eV higher. (+1/−1) lies 1.53 eV above the valence-band top and 0.93 eV below the conduction-band bottom. It takes more than one electron at once (negative U), and there the charge 0 lies 0.19 eV higher.", "Counting from the valence-band top, the study from r²SCAN's energies, in HSE06's gap of 2.3 eV, has (+4/+1) at 0.06 eV; (+1/−1) at 1.43 eV. That puts (+4/+1) 2.24 eV and (+1/−1) 0.88 eV below HSE06's conduction-band bottom.", "At a charge of −1, it has 1 Ga at 2.42 Å and 3 Al at 2.43 Å, and one P atom has moved 3.8 Å away from it, and two P have formed a bond of 2.18 Å. At a charge of +1, it has 3 Al at 2.44 Å and 1 Ga at 2.44 Å, and one P atom has moved 3.2 Å away from it, and two P have formed a bond of 2.20 Å. At a charge of +4, with one unpaired electron and 63% of the atoms' spin on four P, one As and one Al, it has 4 P at 2.36 to 2.48 Å, and one Al atom has moved 2.8 Å away from it.", "At a charge of +3 it can rearrange, but the best such structure that was found misses being stable by 0.05 eV where it comes nearest: it has 3 P at 2.34 to 2.49 Å, and one Al atom has moved 2.7 Å away from it.", "The defect's own relaxation in DD-RSH-CAM gained 0.02 eV at +5, 0.01 eV at +4, 0.03 eV at +3, 0.01 eV at +2, 0.01 eV at +1, 0.01 eV at 0, 0.01 eV at −1, 0.01 eV at −2 and 0.01 eV at −3.", "The following capture's numbers are only for information, and aren't settled, since one of its two states isn't counted as stable. At a charge of −1 the defect can capture a hole from the valence-band top, which frees 1.34 eV. The atoms then rearrange, by 20.5 amu^½ Å in mass-weighted distance, and give 0.25 eV to phonons, so the emission peaks at 1.09 eV. Of that relaxation, 0.03 eV is the correction for the cell's size, mostly for the ions' polarisation beyond it. The motion and its forces are only those within the cell. An atom moves by 1.5 Å or more, even to the nearest copy of the final structure. Any error in DD-RSH-CAM's gap passes into these energies. So this capture's relaxation may include a step from one well to another, which one pair of parabolas doesn't describe, and no phonon energy, Huang–Rhys factor, barrier or width is given. This capture is at the level (0/−1), 1.34 eV above the valence-band top and 1.12 eV below the conduction-band bottom. That isn't among the levels above, since the state at a charge of 0 misses being stable by 0.19 eV where it comes nearest. In that state, with one unpaired electron and 54% of the atoms' spin on two P, it has 1 Ga at 2.44 Å and 3 Al at 2.44 Å, and one P atom has moved 3.2 Å away from it, and two P have formed a bond of 2.10 Å."]}, "run_times": ["HSE06 single point, with a search for lower states, in our DFT code (48 atoms): 61 s on 8 vCPUs (AMD EPYC).", "HSE06 relaxation, with a search for lower states, in our DFT code, 12 runs (48 to 49 atoms): 26 to 936 s each on 8 vCPUs (AMD EPYC, Intel Xeon).", "HSE06 band edges of the host in our DFT code (8 atoms): 6 s on 16 vCPUs (AMD EPYC).", "HSE06 relaxation of the host's own cell in our DFT code (8 atoms): 13 s on 8 vCPUs (AMD EPYC).", "HSE06 band edges of the host in our DFT code (8 atoms): 11 s on 8 vCPUs (AMD EPYC).", "DD-RSH-CAM single point, with a search for lower states, in our DFT code (48 atoms): 70 s on 8 vCPUs (AMD EPYC).", "DD-RSH-CAM relaxation, with a search for lower states, in our DFT code, 12 runs (48 to 49 atoms): 40 to 700 s each on 8 vCPUs (AMD EPYC, Intel Xeon).", "DD-RSH-CAM band edges of the host in our DFT code (8 atoms): 5 s on 16 vCPUs (AMD EPYC).", "DD-RSH-CAM relaxation of the host's own cell in our DFT code (8 atoms): 17 s on 8 vCPUs (AMD EPYC).", "DD-RSH-CAM band edges of the host in our DFT code (8 atoms): 25 s on 8 vCPUs (Intel Xeon).", "HSE06 relaxation, with a search for lower states, in our DFT code, 4 runs (49 atoms): 13 to 20 s each on one H100.", "HSE06 single point, with a search for lower states, in our DFT code (49 atoms): 18 s on one H100.", "DD-RSH-CAM relaxation, with a search for lower states, in our DFT code, 4 runs (49 atoms): 17 to 25 s each on one H100.", "DD-RSH-CAM single point, with a search for lower states, in our DFT code (49 atoms): 17 s on one H100.", "HSE06 single point of a reference in our DFT code (2 atoms): 28 s on 8 vCPUs (AMD EPYC).", "r²SCAN single point, with a search for lower states, in our DFT code, 4 runs (48 to 49 atoms): 29 to 66 s each on 8 vCPUs (AMD EPYC, AMD EPYC 9755, Intel Xeon).", "r²SCAN single point of a reference in our DFT code (2 atoms): 5 s on 8 vCPUs (AMD EPYC)."]}